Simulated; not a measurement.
{"formula": "Zr2Cu2P3", "space_group": "C2/m", "property": "relaxed structure and formation energy", "method": {"name": "r²SCAN", "program": "dft", "known_error": "On compounds other than oxides and halides in our tests, it missed measured formation enthalpies by 0.06 eV per atom and volumes by 1.6% on average. Its competing phases and elements may have used any of our builds. Put on one zero, their energies agreed within 0.13 meV per atom in nine of ten, but about one magnetic run in fifty ended in another state."}, "notes": ["A learned potential took the relaxation's first steps, and DFT finished it. No distortion of lower symmetry was looked for, except any that an order of spins or orbitals brings, so the crystal may be unstable against one.", "The hull is built from a list of measured and predicted phases of these elements, in the same method. Most of those were relaxed by a learned potential and then loosely by DFT, which in a few left the potential's cell as it was.", "In our tests the cohesive energies of 22 transition metals missed by 0.4 eV per atom on average, and a compound carries its elements' errors in proportion.", "The states at the Fermi level are averaged over about 0.1 eV.", "A label such as Zr1 counts that element's sites, in the structure's order.", "The formation energy is relative to ω-Zr (lower in r²SCAN than its usual form), fcc Cu and black P (measured enthalpies usually start from red P or else from white P, which lies higher).", "Our list of phases has no other structure of this formula, so none was compared."], "structure": {"cell": {"a": 13.503, "b": 3.671, "c": 10.567, "beta": 121.83}, "sites": [["Zr", "4i", 0.0961, 0, 0.4529], ["Zr", "4i", 0.2383, 0, 0.8427], ["Cu", "4i", 0.0917, 0, 0.1702], ["Cu", "4i", 0.4533, 0, 0.1818], ["P", "4i", 0.1149, 0, 0.9724], ["P", "4i", 0.3313, 0, 0.6735], ["P", "4i", 0.4029, 0, 0.3569]], "relaxed_in": "r²SCAN", "before_relaxation": {"source": "a calculated one from the Alexandria database", "space_group": "C2/m", "cell": {"a": 13.564, "b": 3.69, "c": 10.624, "beta": 122.37}, "sites": [["Zr", "4i", 0.0957, 0, 0.4504], ["Zr", "4i", 0.237, 0, 0.8428], ["Cu", "4i", 0.0935, 0, 0.1701], ["Cu", "4i", 0.4526, 0, 0.1829], ["P", "4i", 0.1147, 0, 0.9719], ["P", "4i", 0.3293, 0, 0.6723], ["P", "4i", 0.4038, 0, 0.3601]]}}, "values": {"formation_energy_eV_per_atom": -0.919, "energy_above_hull_meV_per_atom": 79, "cohesive_energy_eV_per_atom": 5.11, "band_gap_eV": 0.0, "states_at_fermi_level_per_eV_per_atom": 0.34, "unenhanced_sommerfeld_coefficient_mJ_per_K2_per_mol_of_atoms": 0.81, "density_g_per_cm3": 6.01, "volume_Å3_per_atom": 15.89, "magnetic_order": "none", "dimensions_of_bonding": 3, "is_polar": false, "nearest_neighbours_Å": {"Cu–P": 2.27, "Zr–P": 2.65}, "neighbours": {"Zr1": "7 P at 2.72 to 2.90 Å, 3 Cu (1 at 2.96 and 2 at 3.08 Å) and 4 Zr (1 at 3.23, 1 at 3.51 and 2 at 3.67 Å)", "Zr2": "6 P at 2.65 to 2.69 Å, 5 Cu (2 at 3.00, 2 at 3.07 and 1 at 3.21 Å) and 5 Zr (1 at 3.51, 2 at 3.66 and 2 at 3.67 Å) [ZrP₆ octahedron, angles 82 to 93°]", "Cu1": "4 P (1 at 2.27, 2 at 2.32 and 1 at 2.37 Å), 2 Cu at 2.67 Å and 3 Zr (1 at 2.96 and 2 at 3.00 Å) [CuP₄ tetrahedron, angles 96 to 115°]", "Cu2": "4 P (1 at 2.28, 2 at 2.30 and 1 at 2.47 Å), 2 Cu at 2.67 Å and 5 Zr (2 at 3.07, 2 at 3.08 and 1 at 3.21 Å) [CuP₄ tetrahedron, angles 105 to 113°]", "P1": "4 Cu (1 at 2.27, 2 at 2.30 and 1 at 2.37 Å) and 3 Zr (2 at 2.65 and 1 at 2.66 Å)", "P2": "3 Cu (2 at 2.32 and 1 at 2.47 Å) and 4 Zr (1 at 2.67, 2 at 2.74 and 1 at 2.78 Å)", "P3": "1 Cu at 2.28 Å and 6 Zr (2 at 2.69, 2 at 2.72 and 2 at 2.90 Å)"}, "lowest_mixture_of_other_formulas": [{"formula": "ZrCu2P2", "space_group": "P-3m1", "share_of_atoms": 0.714, "formation_energy_eV_per_atom": -0.775, "structure_is_from": "the Materials Project"}, {"formula": "ZrP", "space_group": "P6_3/mmc", "share_of_atoms": 0.286, "formation_energy_eV_per_atom": -1.557, "structure_is_from": "the Materials Project"}], "energy_above_that_mixture_meV_per_atom": 79}, "notes_on_the_results": {"notes": ["Through its 7 P, Zr1 shares faces with 4 Zr, edges with 5 Zr and 3 Cu, and corners with 6 Zr and 7 Cu. Through its 6 P, Zr2 shares a face with 1 Zr, edges with 5 Zr and 5 Cu, and corners with 6 Zr (Zr–P–Zr 138 to 147°) and 7 Cu. Through its 4 P, Cu1 shares edges with 3 Zr and 3 Cu, and corners with 8 Zr and 4 Cu (Cu–P–Cu 105 to 117°). Through its 4 P, Cu2 shares edges with 5 Zr and 2 Cu, and corners with 6 Zr and 4 Cu (Cu–P–Cu 106 to 117°).", "No lower state came from starting with parallel or opposed spins."]}, "run_times": {"relaxation_and_ground_state": ["The learned potential PET-MAD, first guess at the structure, which DFT may not use (14 atoms): 15 s on 4 vCPUs (AMD EPYC).", "r²SCAN single point, 3 runs (14 atoms): from 10 s (160 k-points, light settings) to 21 s (54 k-points, spin-polarised) on 4 vCPUs (Intel Xeon), summing to 42 s.", "r²SCAN single point, 9 runs: from 6 s (14 atoms, 144 k-points, spin-polarised, light settings) to 89 s (28 atoms, 80 k-points, spin-polarised, light settings) on 16 vCPUs, summing to 3.2 min.", "r²SCAN relaxation (14 atoms, 180 k-points, 7 steps): 14 s on 16 vCPUs (AMD EPYC).", "r²SCAN single point with band energies (14 atoms, 225 k-points, bands at 264 k-points): 19 s on 16 vCPUs (Intel Xeon).", "Together these used 64 vCPU-minutes."]}}